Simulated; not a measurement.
{"molecule": "ReO3", "what": "How rhenium trioxide ionises, takes up an electron and breaks into ions, in the gas", "formula": "O3Re", "about": "Each species is calculated as one molecule in vacuum, in its lowest form found. Molecules are chosen to fill series, and some have never been made.", "series": ["The ions of MO3, in the gas", "The ions of ReOₙ, in the gas", "Ions by the loss of O from MO3, in the gas", "Ions by the loss of O from ReOₙ, in the gas"], "method": {"program": "PySCF 2.15.1, with density fitting. Our own code converges most of its orbitals, by direct minimisation, moves the atoms, and does some of its sums in a faster order.", "structures": "Relaxed in ωB97X-D3(BJ) and def2-TZVP (def2-SVP on C and H past 12 atoms), with core potentials beyond Kr, and with diffuse s and p functions for an anion. Differences of its forces gave the harmonic vibrations. Hirshfeld's charges and spins rest on spherical, spin-restricted Hartree–Fock atoms in their ground configurations, with fractional fillings.", "search": "A neutral's shapes, conformers and spins were searched with the learned potential OrbMol-v2, and then with DFT. Each ion was relaxed in its likely spins, first in def2-SVP, from the neutral's structure, from forms that the potential proposed and, with up to 8 atoms, from stretched and bent ones. It's the lowest form that any start reached, even if its bonds changed. Other isomers weren't searched for, and may lie lower.", "energies": "Differences of single points on those structures, with all electrons and scalar relativity (X2C), in x2c-TZVPPall with diffuse s, p and d functions (on H, x2c-TZVPall with a diffuse s). Each electronic state is the lowest found in ωB97X-D3(BJ), and the other methods start from it. Open shells are unrestricted, and so is a singlet where that was found to lower it. The main method is ωB97M-V, whose VV10 term is added after convergence, and B2GP-PLYP is a double hybrid. Each species has the spin that is lowest in ωB97M-V, unless all three other functionals put another lower. PBE0, and r²SCAN more so, tend to spread a hole or an extra electron too widely, which makes such ions too stable. An anion counts only if it holds its electron, in ωB97M-V and at its own structure, since the energy of one that doesn't depends on the basis.", "CCSD(T)": "On BHandHLYP's determinant of the same state, in x2c-QZVPPall with diffuse s to f functions (on H, x2c-TZVPPall with diffuse s and p). The empty orbitals are cut to the natural ones with fillings over about 10⁻⁴, and MP2 adds the rest. The valence is correlated, with the outer core of groups 1 to 12 and the filled d shell of groups 13 and 14. It isn't extrapolated to a complete basis.", "shared_terms": "Every method's value includes the same spin–orbit shift, from two-component X2C with Boettger's screening, in a split-valence basis, with 30% exact and 70% non-collinear Slater exchange, whose spin part is scaled where a transition metal's spin would otherwise change. In tests that scaling itself lowered a state by up to 0.14 eV (2% of an ionisation energy), and which states had it isn't recorded. The shift can also miss much of a degenerate level's lowering, which matters most in small radicals of heavy metals. Adiabatic values and thresholds are for 0 K, with the same unscaled zero-point energies. Vertical ones have none. An affinity is positive where the anion lies below the neutral.", "neutrals_whose_search_was_refined_in_PBE0-D3(BJ)_in_dft": ["ReO3"]}, "checks_against_measurements": ["On 24 measured vertical ionisation energies of transition metals' compounds (d⁰ and d¹⁰ halides and oxides, metallocenes and two carbonyls), ωB97M-V is off by a mean of 0.22 eV (2.3%), which passes the limit of 5% that was set beforehand, as do its trends. Its mean signed error is -0.7%, and its largest is 0.64 eV. Its differences between related molecules are 32% off, and 27 of the 30 that are clearly not zero have the right sign. The other methods' mean errors are PBE0-D3(BJ) 3.5% on 24, r²SCAN-D4 4.2% on 24, B2GP-PLYP-D3(BJ) 4.2% on 24, CCSD(T) 1.6% on 16.", "On 23 measured adiabatic ionisation energies of transition metals' compounds (small oxides, carbonyls, Cp compounds and three monofluorides), ωB97M-V is off by a mean of 0.22 eV (2.9%), which passes the limit of 5% that was set beforehand, as do its trends. It had no case like this one, so this counts as unchecked.", "On 36 measured adiabatic electron affinities of transition metals' compounds (mostly oxides and carbonyls, with only two halides), ωB97M-V is off by a mean of 0.20 eV (9.8%), which passes the limit of 12% that was set beforehand, as do its trends. It had no case like this one, so this counts as unchecked.", "On 14 measured vertical detachment energies (two thirds of them of metal halides' closed-shell anions), ωB97M-V is off by a mean of 0.13 eV (2.7%), but that is too few to judge. It gave no value for 1 more. Its mean signed error is -2.0%, and its largest is 0.22 eV. Its differences between related molecules are 17% off, and 5 of the 5 that are clearly not zero have the right sign. The other methods' mean errors are PBE0-D3(BJ) 11.1% on 14, r²SCAN-D4 15.0% on 14, B2GP-PLYP-D3(BJ) 5.4% on 14, CCSD(T) 1.2% on 14.", "On 16 measured thresholds of dissociative ionisation (of halomethanes, three hydrides and three carbonyls), ωB97M-V is off by a mean of 0.25 eV (2.1%), which passes the limit of 3% that was set beforehand, as do its trends. It had no case like this one, so this counts as unchecked.", "Vertical affinities and the other thresholds have no check of their own."], "check_of_the_search": "120 of these molecules, of up to 25 atoms, were drawn at random and calculated again from other starts, with twice the search. Of 63 main-group ones, 59 kept their ionisation energies and adiabatic affinity within 0.05 eV (about 0.5% of an ionisation energy), and in 1 a value changed by over 0.2 eV or only one search found the ion. Of 57 with a transition metal, 54 kept their ionisation energies and adiabatic affinity within 0.05 eV (about 0.5% of an ionisation energy), and in none a value changed by over 0.2 eV or only one search found the ion.", "check_in_a_second_code": "Psi4 1.11 repeated ωB97M-V's single points for 56 small molecules drawn at random, from its own first guess and with no search for the electronic state. Of 99 adiabatic ionisation energies and affinities, 88 agree within 0.02 eV (about 0.2% of an ionisation energy, or 1% of an affinity), and 9 differ by over 0.1 eV. In 8 of those Psi4's total energies are the higher, as they would be if it stopped in a higher state. The median difference is 0.3 meV. ", "doubts": ["Some of these results are doubtful; see the notes after them."], "ionisation": {"vertical_ionisation_energy": {"eV": {"ωB97M-V": 11.32, "PBE0-D3(BJ)": 11.28, "r²SCAN-D4": 11.17, "B2GP-PLYP-D3(BJ)": 10.87, "CCSD(T)": 10.97}, "agreement": "They agree on its sign, and span 0.45 eV (4% of ωB97M-V's).", "of_which_eV": {"spin–orbit": 0.01}}, "adiabatic_ionisation_energy": {"eV": {"ωB97M-V": 10.75, "PBE0-D3(BJ)": 10.6, "r²SCAN-D4": 10.47, "B2GP-PLYP-D3(BJ)": 10.21, "CCSD(T)": 10.4}, "agreement": "They agree on its sign, and span 0.54 eV (5% of ωB97M-V's).", "of_which_eV": {"zero-point": 0.02, "spin–orbit": -0.03}}, "the_ion's_relaxation_from_the_neutral's_structure_in_ωB97M-V_eV": -0.56, "the_orbital_that_is_emptied_in_ωB97M-V": {"percent_on": {"Re 5d": 47, "Re 6s": 25, "O 2p": 23, "beyond the free atoms' filled and partly filled shells": 5}, "rms_radius_Å": 1.4, "without_that_electron_it_is_a": "singlet"}}, "attachment": {"vertical_electron_affinity": {"eV": {"ωB97M-V": 3.38, "PBE0-D3(BJ)": 3.18, "r²SCAN-D4": 3.01, "B2GP-PLYP-D3(BJ)": 3.1, "CCSD(T)": 3.19}, "agreement": "They agree on its sign, and span 0.37 eV (11% of ωB97M-V's).", "of_which_eV": {"spin–orbit": 0.05}}, "adiabatic_electron_affinity": {"eV": {"ωB97M-V": 3.61, "PBE0-D3(BJ)": 3.39, "r²SCAN-D4": 3.24, "B2GP-PLYP-D3(BJ)": 3.38, "CCSD(T)": 3.5}, "agreement": "They agree on its sign, and span 0.37 eV (10% of ωB97M-V's).", "of_which_eV": {"zero-point": 0.02, "spin–orbit": 0.0}}, "anion's_vertical_detachment_energy": {"eV": {"ωB97M-V": 3.77, "PBE0-D3(BJ)": 3.57, "r²SCAN-D4": 3.42, "B2GP-PLYP-D3(BJ)": 3.59, "CCSD(T)": 3.58}, "agreement": "They agree on its sign, and span 0.35 eV (9% of ωB97M-V's).", "of_which_eV": {"spin–orbit": 0.04}}, "the_ion's_relaxation_from_the_neutral's_structure_in_ωB97M-V_eV": -0.27, "the_extra_electron's_orbital_in_the_relaxed_anion_in_ωB97M-V": {"percent_on": {"Re 5d": 60, "Re 6s": 32, "O 2p": 7}, "rms_radius_Å": 1.4, "without_that_electron_it_is_a": "doublet"}}, "breaking": {"a_threshold_is": "The least energy that an electron has to bring, for two parts at rest in their lowest forms. An ion can appear later than that, since no barrier or rate of breaking is calculated, and attachment happens only at the molecule's resonances, which aren't calculated either. A negative threshold means that the step gives out energy. To break a bond into neutrals or an ion pair, an electron usually has to excite the molecule first, which can take several eV more than the energy given. Only the breaks that are listed were calculated, and another, such as one within a ligand or the loss of H2 or HX, may need less.", "breaks": [{"parts": [{"species": "ReO2", "name": "rhenium dioxide", "spins": {"ReO2": "quartet", "ReO2⁺": "triplet", "ReO2⁻": "triplet"}, "in_ωB97M-V_eV": {"adiabatic ionisation energy": 9.34, "adiabatic electron affinity": 2.61}}, {"species": "O", "name": "oxygen atom", "spins": {"O": "triplet", "O⁺": "quartet", "O⁻": "doublet"}, "in_ωB97M-V_eV": {"adiabatic ionisation energy": 13.79, "adiabatic electron affinity": 1.47}}], "thresholds": [{"bond dissociation energy at 0 K": "ReO3 → ReO2 + O", "eV": {"ωB97M-V": 6.37, "PBE0-D3(BJ)": 6.38, "r²SCAN-D4": 6.81, "B2GP-PLYP-D3(BJ)": 6.73, "CCSD(T)": 6.51}, "agreement": "They agree on its sign, and span 0.44 eV (7% of ωB97M-V's).", "of_which_eV": {"zero-point": -0.1, "spin–orbit": -0.02}}, {"dissociative ionisation": "e⁻ + ReO3 → ReO2⁺ + O + 2 e⁻", "eV": {"ωB97M-V": 15.71, "PBE0-D3(BJ)": 15.68, "r²SCAN-D4": 15.99, "B2GP-PLYP-D3(BJ)": 15.69, "CCSD(T)": 15.7}, "agreement": "They agree on its sign, and span 0.31 eV (2% of ωB97M-V's).", "of_which_eV": {"zero-point": -0.09, "spin–orbit": -0.06}, "dissociation_energy_of_ReO3⁺_into_these_in_ωB97M-V_eV": 4.96}, {"dissociative ionisation": "e⁻ + ReO3 → ReO2 + O⁺ + 2 e⁻", "eV": {"ωB97M-V": 20.16, "PBE0-D3(BJ)": 20.21, "r²SCAN-D4": 20.5, "B2GP-PLYP-D3(BJ)": 20.38, "CCSD(T)": 20.02}, "agreement": "They agree on its sign, and span 0.48 eV (2% of ωB97M-V's).", "of_which_eV": {"zero-point": -0.1, "spin–orbit": -0.02}, "dissociation_energy_of_ReO3⁺_into_these_in_ωB97M-V_eV": 9.41}, {"dissociative attachment": "e⁻ + ReO3 → ReO2⁻ + O", "eV": {"ωB97M-V": 3.76, "PBE0-D3(BJ)": 4.03, "r²SCAN-D4": 4.54, "B2GP-PLYP-D3(BJ)": 4.29, "CCSD(T)": 4.05}, "agreement": "They agree on its sign, and span 0.78 eV (21% of ωB97M-V's).", "of_which_eV": {"zero-point": -0.11, "spin–orbit": -0.07}, "dissociation_energy_of_ReO3⁻_into_these_in_ωB97M-V_eV": 7.38}, {"dissociative attachment": "e⁻ + ReO3 → ReO2 + O⁻", "eV": {"ωB97M-V": 4.9, "PBE0-D3(BJ)": 5.02, "r²SCAN-D4": 5.33, "B2GP-PLYP-D3(BJ)": 5.36, "CCSD(T)": 5.12}, "agreement": "They agree on its sign, and span 0.46 eV (9% of ωB97M-V's).", "of_which_eV": {"zero-point": -0.1, "spin–orbit": -0.02}, "dissociation_energy_of_ReO3⁻_into_these_in_ωB97M-V_eV": 8.51}, {"ion pair": "e⁻ + ReO3 → ReO2⁺ + O⁻ + e⁻", "eV": {"ωB97M-V": 14.24, "PBE0-D3(BJ)": 14.32, "r²SCAN-D4": 14.5, "B2GP-PLYP-D3(BJ)": 14.32, "CCSD(T)": 14.3}, "agreement": "They agree on its sign, and span 0.26 eV (2% of ωB97M-V's).", "of_which_eV": {"zero-point": -0.09, "spin–orbit": -0.06}}]}], "notes": ["In ωB97M-V the lowest dissociative ionisation here is e⁻ + ReO3 → ReO2⁺ + O + 2 e⁻, at 15.71 eV. It's the lowest in the other methods too.", "In ωB97M-V the lowest dissociative attachment here is e⁻ + ReO3 → ReO2⁻ + O, at 3.76 eV. It's the lowest in the other methods too."]}, "structures": [{"species": "ReO3", "spin": "doublet", "⟨S²⟩_in_ωB97M-V": 0.75, "in_ωB97X-D3(BJ)": {"parts": [{"part": "Re", "count": 1, "Hirshfeld_charge_e": 0.87, "Hirshfeld_spin": 0.95}, {"part": "O", "count": 3, "distances_Å": {"Re–O": 1.695}, "Hirshfeld_charge_e": -0.29, "Hirshfeld_spin": 0.02}], "angles_degrees": {"O–Re–O": [116]}, "zero_point_energy_eV": 0.247, "harmonic_wavenumbers_cm⁻¹": "175 328 330 1032 1033 1087", "atoms_Å": "Re 0.000 0.000 0.000; O 0.422 0.742 -1.464; O 1.287 -0.609 0.919; O -1.404 -0.949 -0.029"}}, {"species": "ReO3⁺", "spin": "singlet", "spins_relaxed": ["singlet", "triplet"], "starts_relaxed": {"by the learned potential": 22, "by DFT": 8}, "in_ωB97X-D3(BJ)": {"parts": [{"part": "Re", "count": 1, "Hirshfeld_charge_e": 1.35}, {"part": "O", "count": 3, "distances_Å": {"Re–O": 1.667}, "Hirshfeld_charge_e": -0.12}], "angles_degrees": {"O–Re–O": [106, 107]}, "zero_point_energy_eV": 0.271, "harmonic_wavenumbers_cm⁻¹": "333 382 383 1067 1068 1141", "atoms_Å": "Re 0.000 0.000 0.000; O 0.488 0.470 -1.523; O 1.289 -0.811 0.680; O -1.208 -1.129 -0.218"}}, {"species": "ReO3⁻", "spin": "singlet", "spins_relaxed": ["singlet", "triplet"], "starts_relaxed": {"by the learned potential": 22, "by DFT": 8}, "in_ωB97X-D3(BJ)": {"parts": [{"part": "Re", "count": 1, "Hirshfeld_charge_e": 0.32}, {"part": "O", "count": 3, "distances_Å": {"Re–O": 1.723}, "Hirshfeld_charge_e": -0.44}], "angles_degrees": {"O–Re–O": [120]}, "zero_point_energy_eV": 0.231, "harmonic_wavenumbers_cm⁻¹": "143 309 309 971 972 1031", "atoms_Å": "Re 0.000 0.000 0.000; O 0.318 1.115 -1.274; O 1.232 -0.372 1.145; O -1.550 -0.741 0.131"}}], "notes_on_the_results": {"doubts": ["ωB97M-V is 0.35 eV from CCSD(T) for the vertical ionisation energy, so the main value is unsure.", "CCSD(T) is unsure, since its triples move it by 0.68 eV for e⁻ + ReO3 → ReO2 + O⁺ + 2 e⁻ (and over 0.6 eV for 1 more threshold).", "The singlet of ReO2⁺ lies too close to its triplet to be sure of its spin."]}, "run_times": ["ωB97X-D3(BJ) relaxations of a neutral species, with its vibrations, and its single points in four functionals and with spin–orbit coupling, and its ions at that structure, its Hartree–Fock orbitals and its dipole in small fields, in PySCF, 3 runs (1 to 4 atoms): 36 to 549 s each on 4 vCPUs (AMD EPYC).", "CCSD(T) in a quadruple-zeta basis, in PySCF, 6 runs (4 atoms): 87 to 427 s each on 16 vCPUs (AMD EPYC, Intel Xeon).", "search over the ions' shapes, conformers and spins, with the learned potential OrbMol-v2, 2 runs (3 to 4 atoms): 18 to 25 s each on 4 vCPUs (AMD EPYC).", "ωB97X-D3(BJ) relaxations of a cation, with its vibrations, and its single points in four functionals and with spin–orbit coupling, in PySCF, 3 runs (1 to 4 atoms): 7 to 508 s each on 4 vCPUs (AMD EPYC, Intel Xeon).", "ωB97X-D3(BJ) relaxations of an anion, with its vibrations, and its single points in four functionals and with spin–orbit coupling, in PySCF, 3 runs (1 to 4 atoms): 10 to 606 s each on 4 vCPUs (AMD EPYC, Intel Xeon).", "search over shapes, conformers and spins, with the learned potential OrbMol-v2 (3 atoms): 13 s on 4 vCPUs (AMD EPYC).", "CCSD(T) in a quadruple-zeta basis, in PySCF, 6 runs (3 atoms): 143 to 251 s each on 8 vCPUs (AMD EPYC, Intel Xeon).", "CCSD(T) in a quadruple-zeta basis, in PySCF, 3 runs (1 atoms): 5 to 10 s each on 4 vCPUs (AMD EPYC)."]}